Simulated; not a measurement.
{"formula": "Y3Fe5O12", "space_group": "Ia-3d", "property": "the elastic constants, and the bulk, shear and Young's moduli", "method": {"name": "small strains, starting from the crystal as relaxed in BLYP", "program": "our DFT code", "run_in": "BLYP", "as_run": ["Our DFT code strained the relaxed crystal, in BLYP."], "in_general": "The cell is strained slightly along each independent direction, its atoms are relaxed, and the elastic constants are read from the stresses, in the ground state's own method and magnetic order. The moduli are Hill's means for a dense polycrystal at 0 K. They say how a perfect crystal gives at first, and nothing of when it yields or breaks. Our DFT code, VASP or ABINIT gives the forces and stresses, and our own scripts fit the constants to them. Outside our DFT code they also relax the atoms, and they correct VASP's stress for its cutoff."}, "notes": ["Our DFT code strained the relaxed crystal, in BLYP."], "structure": {"cell": {"a": 12.546}, "sites": [["Y", "24c", 0.125, 0, 0.25], ["Fe", "16a", 0, 0, 0], ["Fe", "24d", 0.375, 0, 0.25], ["O", "96h", 0.027, 0.0557, 0.651]], "relaxed_in": "BLYP", "starting_structure": "a measured one from the Crystallography Open Database"}, "values": {"bulk_modulus_in_GPa": 137, "shear_modulus_in_GPa": 64, "Young's_modulus_in_GPa": 167}, "notes_on_the_results": {"notes": ["Elastic constants in GPa (atoms relaxed under strains of about 1%): C₁₁ = 219, C₁₂ = 95.7, C₄₄ = 65.9.", "A polycrystal, by Hill's mean: bulk modulus 137 GPa, shear modulus 64.3 GPa, Young's modulus 167 GPa, Poisson's ratio 0.30."]}, "run_times": {"this_calculation": ["Our DFT code, BLYP relaxation in a fixed cell for the elastic constants, 3 runs (80 atoms, 4×4×4 k-mesh, spin-polarised): from 2.5 min (3 steps) to 29 min (6 steps) on 16 vCPUs, summing to 48 min."]}}